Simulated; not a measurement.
{"formula": "W3MoS8", "space_group": "P-6m2", "property": "band gap's change with temperature", "method": {"name": "the non-adiabatic theory of Allen, Heine and Cardona, with r²SCAN's electrons and harmonic phonons from displaced atoms in a supercell", "program": "VASP 6.6.1, with our DFT code for the Born charges, the electronic permittivity and the expansion's effect on the gap; UPET 0.3.1 for the learned potentials; phonopy 4.13.0 to test the phonons; and our own scripts for the force constants, the longest polar waves, Fröhlich's estimate and the expansion", "known_error": "In our tests on tetrahedral group IV, III–V and II–VI semiconductors, 12 slopes near 300 K were typically 12% off measurement, mostly too gentle, and 15 zero-point shifts 40% off (most against the values in Miglio et al., arXiv:2011.12765), mostly too large in size, but other crystals may err far more: in LiH the method missed nearly all of the gap's measured fall from 0 to 300 K."}, "notes": ["Each shift, and each change of the cell, is from the static crystal, whose atoms are at rest. A band edge's shift is positive upward in energy. The edges' wave vectors are the ground state's, and a real or warm crystal may order its valleys otherwise. Excitons, spin–orbit coupling and the phonons' anharmonicity are left out.", "The thermal expansion is by the quasi-harmonic approximation to first order, in the learned potential PET-OMAD, on a structure that the potential relaxed and DFT didn't. Its strains are put on the cell that is given, and DFT gives their effect on the gap.", "That expansion may be far off, as the learned potential that gives it has no dispersion, which layers, chains and molecules need.", "The phonons were calculated in one supercell, of 108 atoms and with one wave vector for its electrons, and interpolated to a mesh of 24×24×4, with a correction for longer polar waves.", "With W, spin–orbit coupling can change an edge and its shift.", "The vibrations are calculated without rVV10, in the cell that was relaxed with it.", "In our tests on layered HfS₂ and MoSe₂, the gap's fall from 0 to 300 K at a fixed lattice was a fifth and a half of the measured one (PMC9502516 and PMC8978178), and the expansion made both misses larger.", "Fröhlich's binding, αħω, is what the field of the polar phonons alone would give a carrier at its band edge, and is only for comparison. Its mass is the square of the mean of √m over directions and over the edge's bands, a polar phonon's energy from the edge."], "caution": "Some of these results are doubtful; see the notes after them.", "structure": {"cell": {"a": 3.171, "c": 24.954}, "sites": [["W", "1a", 0, 0, 0], ["W", "2h", "1/3", "2/3", 0.2503], ["Mo", "1b", 0, 0, 0.5], ["S", "2g", 0, 0, 0.1877], ["S", "2g", 0, 0, 0.3129], ["S", "2h", "1/3", "2/3", 0.0626], ["S", "2h", "1/3", "2/3", 0.4376]], "relaxed_in": "r²SCAN+rVV10", "starting_structure": "an ordered model of a disordered alloy, made by putting other elements into a structure from the Materials Project or the Crystallography Open Database and relaxing it with the learned potential PET-OMat"}, "values": {"slope_at_300_K_meV_per_K": null, "zero_point_shift_meV": null, "shift_at_300_K_meV": null, "change_from_0_to_300_K_meV": null, "band_gap_at_300_K_in_r²SCAN+rVV10_eV": null, "by_vibrations_at_a_fixed_lattice": {"slope_at_300_K_meV_per_K": -0.19, "zero_point_shift_meV": -37, "shift_at_300_K_meV": -72}, "valence_edge_at_a_fixed_lattice": {"at": "Γ", "slope_at_300_K_meV_per_K": -0.01, "zero_point_shift_meV": 1, "shift_at_300_K_meV": -1}, "conduction_edge_at_a_fixed_lattice": {"at": "K", "slope_at_300_K_meV_per_K": -0.19, "zero_point_shift_meV": -37, "shift_at_300_K_meV": -73}, "frohlich_coupling": {"hole": 0.0049, "electron": 0.006}, "frohlich_binding_meV": {"hole": 0.2, "electron": 0.3}, "frohlich_mass_m_e": {"hole": 0.74, "electron": 0.99}, "mean_electronic_permittivity": 10.9, "mean_static_permittivity": 11.0, "mean_polar_phonon_meV": 47, "mean_phonon_meV": 36, "rms_displacement_along_one_axis_pm": {"S": {"0 K": 4.3, "300 K": 7.2}, "Mo": {"0 K": 3.1, "300 K": 6.3}, "W": {"0 K": 2.7, "300 K": 6.1}}}, "ground_state": {"method": "r²SCAN+rVV10", "program": "our DFT code", "energy_above_hull_meV_per_atom": 0, "band_gap_eV": 0.95, "band_gap_with_spin_orbit_eV": 0.93, "magnetic_order": "none"}, "notes_on_the_results": {"notes": ["The expansion changes the volume by +0.50% at 0 K and +1.10% at 300 K, by which temperature it has changed a by +0.22% and c by +0.65%.", "That would move the gap by −15 meV at 0 K and −21 meV at 300 K, with a slope of −0.048 meV/K.", "With that expansion the gap's shifts at 0 and 300 K would be −53 and −93 meV, with a slope of −0.234 meV/K. Those totals are too unsure to be among the values, and the shifts at a fixed lattice aren't those of a real crystal.", "Halving that mesh moves the shifts at 0 and 300 K by 0 and 2 meV, and the slope by 0.01 meV/K.", "In VASP's runs for the vibrations, the gap between the wave vectors of the ground state's edges is 0.96 eV before any shift.", "The modes that slide and bend the layers are therefore rough, and so is the slope, which they feed.", "The remaining notes are on the crystal's structure and ground state.", "At its size, the gap in r²SCAN+rVV10 is typically 20 to 40% too narrow, by our tests, and can be under half the real one."]}, "run_times": {"this_property": ["Our DFT code, r²SCAN single point (12 atoms, 162 k-points): 12 s on 4 vCPUs (AMD EPYC).", "Our DFT code, r²SCAN DFPT permittivity and Born charges with their ground state (12 atoms, 162 k-points, 162-point k-mesh for the density and further k-points of its own for the field's response): 30 s on 16 vCPUs (AMD EPYC).", "The learned potential PET-OMAD, relaxation, and quasi-harmonic phonons in supercells (12-atom unit cell): 2.1 min on 4 vCPUs (Intel Xeon).", "Our DFT code, r²SCAN+rVV10 single point, 4 runs (12 atoms, 288 k-points): 23 to 24 s each on 4 vCPUs (AMD EPYC), summing to 94 s.", "Our DFT code, r²SCAN+rVV10 single point with band energies, 7 runs (12 atoms, 200 k-points): from 9 s (bands at 7 k-points) to 22 s (bands at 31 k-points) on 4 vCPUs, summing to 2.1 min."]}}